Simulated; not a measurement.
{"formula": "Sc2Os5B4", "space_group": "Pbam", "property": "Mössbauer parameters", "of": {"nucleus": "189Os"}, "method": {"name": "r²SCAN", "program": "dft", "known_error": "These runs use's own PAW data, which differ from the ground state's."}, "notes": ["The parameters are for atoms at rest. Velocities are for the γ ray of 36.2 keV. The coupling is eQVzz, for the ground level's tabulated quadrupole moment Q of +860 mb (Stone, IAEA, INDC(NDS)-0833, 2021). A site's number counts its element's sites in the structure's order.", "The isomer shift is against a source of ¹⁸⁹Ir, from the density at the nucleus by a straight line that is fitted to the measured shifts of 5 sites. So few sites, none of them in an alloy, make the known error itself unsure, and three of them are complex ions, which we calculated in salts of our own choice. We haven't compared this nucleus's calculated couplings with measured ones.", "Spin–orbit coupling is left out, which can move the gradients at and beside Os. In our tests it moved some heavy elements' by next to nothing, and Bi's in Bi₂Se₃ by over half."], "structure": {"cell": {"a": 8.511, "b": 10.107, "c": 3.012}, "sites": [["Sc", "4g", 0.1559, 0.1806, 0], ["Os", "2b", 0, 0, 0.5], ["Os", "4h", 0.0959, 0.7382, 0.5], ["Os", "4h", 0.1587, 0.4521, 0.5], ["B", "4g", 0.0382, 0.5899, 0], ["B", "4g", 0.1484, 0.8984, 0]], "relaxed_in": "r²SCAN", "starting_structure": "a calculated one from the Materials Project"}, "values": {"sites": {"Os1": {"isomer_shift_mm_per_s": -0.11, "quadrupole_coupling_mm_per_s": -16.18, "Vzz_1e21_V_per_m2": -22.7, "asymmetry": 0.46, "Vzz_axis": "at 57° to its shortest bond (to B)"}, "Os2": {"isomer_shift_mm_per_s": -0.14, "quadrupole_coupling_mm_per_s": -9.42, "Vzz_1e21_V_per_m2": -13.2, "asymmetry": 0.52, "Vzz_axis": "at 55° to its shortest bond (to B)"}, "Os3": {"isomer_shift_mm_per_s": 0.83, "quadrupole_coupling_mm_per_s": -8.55, "Vzz_1e21_V_per_m2": -12.0, "asymmetry": 0.5, "Vzz_axis": "at 61° to its shortest bond (to B)"}}, "mean_isomer_shift_mm_per_s": 0.25}, "ground_state": {"method": "r²SCAN", "program": "dft", "energy_above_hull_meV_per_atom": 11, "magnetic_order": "none"}, "notes_on_the_results": {"notes": ["By Löwdin's projections in the DFT code, Os1's d orbitals hold 7.00 electrons, and dxy + dx²−y² − (dxz + dyz)/2 − dz² is −0.09, with z along the axis of Vzz; Os2's d orbitals hold 7.02 electrons, and dxy + dx²−y² − (dxz + dyz)/2 − dz² is −0.03, with z along the axis of Vzz; Os3's d orbitals hold 6.88 electrons, and dxy + dx²−y² − (dxz + dyz)/2 − dz² is −0.28, with z along the axis of Vzz. These counts move charge from anions to cations, so they compare only between sites with like neighbours, and to about 0.03 electron. A positive imbalance makes Vzz more positive, but uneven p orbitals, which aren't counted, often outweigh it."]}, "run_times": {"this_property": ["r²SCAN single point with electric field gradients (22 atoms, 720 k-points): 2.1 min on 4 vCPUs (Intel Xeon).", "r²SCAN single point with electric field gradients on a coarser k-mesh as a check (22 atoms, 360 k-points): 94 s on 4 vCPUs (Intel Xeon).", "r²SCAN single point (22 atoms, 360 k-points): 23 s on 16 vCPUs (AMD EPYC).", "Together these used 21 vCPU-minutes."]}}